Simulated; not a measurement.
{"formula": "Ca2Ga2SiO6(OH)2", "space_group": "I-42m", "property": "relaxed structure and formation energy", "method": {"name": "r²SCAN", "program": "dft", "known_error": "On oxides and halides in our tests, it missed measured formation enthalpies by 0.07 eV per atom and volumes by 1% on average. Its competing phases and elements may have used any of our builds. Put on one zero, their energies agreed within 0.13 meV per atom in nine of ten, but about one magnetic run in fifty ended in another state."}, "notes": ["A learned potential took the relaxation's first steps, and DFT finished it. No distortion of lower symmetry was looked for, except any that an order of spins or orbitals brings, so the crystal may be unstable against one.", "The hull is built from a list of measured and predicted phases of these elements, in the same method. Most of those were relaxed by a learned potential and then loosely by DFT, which in a few left the potential's cell as it was.", "A label such as O1 counts that element's sites, in the structure's order.", "The gap in r²SCAN is typically 20 to 30% too narrow, by our tests."], "structure": {"cell": {"a": 8.935, "c": 8.91}, "sites": [["Ca", "8i", 0.1399, 0.1399, 0.3576], ["Ga", "8f", 0.2559, 0, 0], ["H", "8i", 0.1845, 0.1845, 0.6591], ["Si", "4d", 0, 0.5, 0.25], ["O", "8i", 0.1145, 0.1145, 0.6172], ["O", "8i", 0.1497, 0.1497, 0.0896], ["O", "16j", 0.0867, 0.3763, 0.8536]], "relaxed_in": "r²SCAN", "before_relaxation": {"source": "a calculated one from the Materials Project", "space_group": "I-4", "cell": {"a": 9.044, "c": 9.02}, "sites": [["Ca", "8g", 0.1367, 0.3585, 0.1078], ["Ga", "8g", 0.002, 0.2446, 0.7494], ["H", "8g", 0.1761, 0.3118, 0.4114], ["Si", "2a", 0, 0, 0], ["Si", "2b", 0, 0, 0.5], ["O", "8g", 0.0846, 0.8747, 0.8971], ["O", "8g", 0.0877, 0.1233, 0.6029], ["O", "8g", 0.1114, 0.3845, 0.3658], ["O", "8g", 0.1486, 0.6505, 0.6603]]}}, "values": {"formation_energy_eV_per_atom": -2.481, "energy_above_hull_meV_per_atom": 0, "cohesive_energy_eV_per_atom": 5.28, "band_gap_eV": 4.36, "gap_is_direct": true, "least_direct_gap_eV": 4.36, "density_g_per_cm3": 3.53, "volume_Å3_per_atom": 11.86, "magnetic_order": "none", "dimensions_of_bonding": 3, "is_polar": false, "nearest_neighbours_Å": {"H–O": 0.96, "Si–O": 1.63, "Ga–O": 1.82, "Ca–O": 2.3}, "neighbours": {"Ca": "6 O at 2.30 to 2.45 Å [CaO₆ octahedron, angles 78 to 98°]", "Ga": "4 O (2 at 1.82 and 2 at 1.86 Å) [GaO₄ tetrahedron, angles 107 to 117°]", "H": "1 O at 0.96 Å, facing 1 O at 2.18 Å (O–H···O 141°)", "Si": "4 O at 1.63 Å [SiO₄ tetrahedron]", "O1": "1 H at 0.96 Å and 3 Ca (2 at 2.30 and 1 at 2.34 Å)", "O2": "2 Ga at 1.82 Å (125° apart) and 1 Ca at 2.39 Å", "O3": "1 Si at 1.63 Å, 1 Ga at 1.86 Å (Si–O–Ga 126°) and 1 Ca at 2.45 Å"}, "shortest_distances_of_other_pairs_Å": {"Ga–Si": 3.12, "Ga–Ga": 3.23, "Ca–Ca": 3.53, "Ca–Ga": 3.58, "Ca–Si": 3.58}, "lowest_mixture_of_other_formulas": [{"formula": "Ca2Ga3O5(OH)3", "space_group": "Cmce", "share_of_atoms": 0.457, "formation_energy_eV_per_atom": -2.166, "structure_is_by_analogy": true}, {"formula": "Ca3Ga2Si3O12", "space_group": "Ia-3d", "share_of_atoms": 0.381, "formation_energy_eV_per_atom": -2.996, "structure_is_from": "the Materials Project"}, {"formula": "Ca2SiO3(OH)2", "space_group": "Pbca", "share_of_atoms": 0.095, "formation_energy_eV_per_atom": -2.654, "structure_is_from": "the Materials Project"}, {"formula": "Ga(OH)3", "space_group": "R-3", "share_of_atoms": 0.067, "formation_energy_eV_per_atom": -1.44, "structure_is_from": "the Materials Project"}], "energy_above_that_mixture_meV_per_atom": -1}, "measured": ["Measured on Ca2Ga2SiH2O8 (I-4): volume 11.89 Å³/atom (diffraction)."], "notes_on_the_results": {"notes": ["The crystal's relaxation began in space group I-4 with 30 atoms in the primitive cell, and ended within 0.03 Å of the higher symmetry of space group I-42m.", "Through its 6 O, Ca shares edges with 3 Ca, and corners with 4 Ga and 2 Si. Through its 4 O, Ga shares corners with 4 Ca, 2 Ga (Ga–O–Ga 125°) and 2 Si. Through its 4 O, Si shares corners with 4 Ca and 4 Ga.", "The formation energy is relative to fcc Ca, α-Ga, H₂ molecules, diamond Si and O₂ molecules.", "Another structure of this formula, one from the Materials Project in space group Cm, lies 13 meV per atom above the crystal.", "No moments survive from a start with parallel spins.", "The band gap is direct, at Γ. The valence bands are as high at a point near k = (0.33, 0, 0), to within 0.01 eV. Here k is in the reciprocal axes of the conventional cell."]}, "run_times": {"relaxation_and_ground_state": ["r²SCAN single point (30 atoms, 3×3×3 k-mesh, spin-polarised): 29 s on 4 vCPUs (AMD EPYC).", "r²SCAN relaxation, 2 runs (30 atoms): 13 s (3×3×3 k-mesh, 6 steps) and 39 s (108 k-points, 2 steps) on 16 vCPUs (AMD EPYC).", "r²SCAN single point with band energies (30 atoms, 3×3×3 k-mesh, bands at 45 k-points): 26 s on 16 vCPUs (AMD EPYC).", "r²SCAN single point with band energies (30 atoms, 3×3×3 k-mesh, bands at 13 k-points): 30 s on 4 vCPUs (AMD EPYC).", "Together these used 25 vCPU-minutes."]}}